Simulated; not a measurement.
{"formula": "Ba2CuPtO6", "space_group": "P-3m1", "property": "electric field gradients and quadrupole couplings", "method": {"name": "r²SCAN+U (U = 3 eV on Cu)", "program": "dft", "known_error": "In our tests on 74 crystals, none a known magnet or with a U, 83 quadrupole couplings lay typically 10% from the measured ones, but small ones can be far off, and in four salts with nearly degenerate d orbitals Fe's Mössbauer splittings were mostly 1.6 to 3 times too large."}, "notes": ["The gradients are for atoms at rest. Vzz is the tensor's principal value of largest size. A coupling is the size of eQVzz/h, for the isotope's tabulated quadrupole moment Q (Stone, IAEA, INDC(NDS)-0833, 2021).", "Spin–orbit coupling is left out, which can move the gradients at and beside Pt. In our tests it moved some heavy elements' by next to nothing, and Bi's in Bi₂Se₃ by over half.", "The gradients are those of the magnetic state, whose order, uneven filling of the orbitals or slight distortion can give a site a gradient or an asymmetry that the structure's symmetry forbids. Where it makes a site's atoms differ, the largest is given. An NQR line leaves out the hyperfine field of that order, which would split it.", "The remaining notes are on the crystal's structure and ground state.", "r²SCAN+U can choose the wrong magnetic order, or give one to a crystal that really has none."], "caution": "Some of these results are doubtful; see the notes after them.", "structure": {"cell": {"a": 5.705, "c": 5.098}, "sites": [["Ba", "2d", "1/3", "2/3", 0.2388], ["Cu", "1a", 0, 0, 0], ["Pt", "1b", 0, 0, 0.5], ["O", "6i", 0.1548, 0.8452, 0.7492]], "relaxed_in": "r²SCAN+U (U = 3 eV on Cu)", "starting_structure": "a calculated one from the Alexandria database"}, "values": {"sites": {"Ba": {"Vzz_1e21_V_per_m2": 12.1, "asymmetry": 0.0, "isotope": "137Ba", "quadrupole_coupling_size_MHz": 69.3, "highest_NQR_line_MHz": 34.6}, "Cu": {"Vzz_1e21_V_per_m2": 3.29, "asymmetry": 0.0, "Vzz_axis": "along c", "isotope": "63Cu", "quadrupole_coupling_size_MHz": 17.5, "highest_NQR_line_MHz": 8.75}, "Pt": {"Vzz_1e21_V_per_m2": null}, "O": {"Vzz_1e21_V_per_m2": -11.0, "asymmetry": 0.45, "isotope": "17O", "quadrupole_coupling_size_MHz": 6.8, "highest_NQR_line_MHz": 1.97}}}, "ground_state": {"method": "r²SCAN+U", "program": "dft", "energy_above_hull_meV_per_atom": 63, "magnetic_order": "ferromagnetic", "kind_of_order_is_decided_in_this_method": false}, "notes_on_the_results": {"notes": ["In 10²¹ V/m², Vzz comes out as −6.93 (asymmetry 0.00) at Pt. That isn't given as a value, since it's what is left of large parts that cancel, on which our codes have disagreed.", "By Löwdin's projections, Cu's d orbitals hold 9.15 electrons, and dxy + dx²−y² − (dxz + dyz)/2 − dz² is +0.07, with z along the axis of Vzz. These counts move charge from anions to cations, so they compare only between sites with like neighbours, and to about 0.03 electron. A positive imbalance makes Vzz more positive, but uneven p orbitals, which aren't counted, often outweigh it.", "At Ba and O, a coarser mesh of k-points may change the gradient by up to a quarter, or by 0.04 × 10²¹ V/m² where it is small.", "The remaining notes are on the crystal's structure and ground state.", "The magnetic order is undecided, since the lowest states are too close to rank with confidence.", "The electrons with a U may settle in several states, and this is the lowest that a search found in this cell.", "The crystal comes out as a metal with its U, which suits insulators: a U favours moments, and an order of charges or orbitals that would open a gap can be missed.", "Spin–orbit coupling takes the ground state's density of states at the Fermi level from 0.44 to 0.17 per eV per atom."]}, "run_times": {"this_property": ["r²SCAN+U single point with electric field gradients, 2 runs (10 atoms, spin-polarised): 43 s (1,440 k-points) and 58 s (3,600 k-points) on 16 vCPUs (AMD EPYC).", "r²SCAN+U single point (10 atoms, 10×10×10 k-mesh, spin-polarised): 36 s on 16 vCPUs (AMD EPYC).", "Together these used 37 vCPU-minutes."]}}